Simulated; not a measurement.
{"formula": "Pd3In7", "space_group": "Im-3m", "property": "surface energy and work function", "of": {"face": "(1 0 0)", "termination": "half a plane of In, with 4 In at 0.84 Å beneath it as cut"}, "method": {"name": "r²SCAN on a slab", "program": "dft", "known_error": "In our r²SCAN tests, work functions were 0.2 eV too low on average and up to 0.7 (37 faces of 16 crystals), and five elements' mean surface energies within 21% of measurement; compounds' are untested."}, "notes": ["The surface stress is rough: in our test on one face of a metal, it went from 0.8 to 1.9 N/m with the mesh and the thickness.", "The cut leaves half of one plane on each side, and a face that ends in a whole plane can have very different values.", "The cut breaks 13.3 Pd–In (2.78 to 2.80 Å) and 8.9 In–In (2.90 to 3.36 Å) bonds per nm², for the two new faces together.", "The slab is bare and stoichiometric. A learned potential (PET-OMat) chose its cut and starting positions, from which r²SCAN relaxed it. A reconstruction may have been missed, and no other thickness was tried."], "structure": {"cell": {"a": 9.502}, "sites": [["Pd", "12e", 0.3482, 0, 0], ["In", "12d", 0.25, 0, 0.5], ["In", "16f", 0.1618, 0.1618, 0.1618]], "relaxed_in": "r²SCAN", "starting_structure": "a calculated one from the Materials Project", "slab": {"atoms": 60, "thickness_A": 14.3, "surface_cell": {"a": 9.5, "b": 9.5, "gamma": 90.0}}}, "values": {"surface_energy_J_per_m2": 1.08, "work_function_eV": 4.17, "tensile_surface_stress_averaged_over_directions_N_per_m": 0.4, "outer_atoms_move_out_from_slab_middle_A": {"In": 0.17}}, "ground_state": {"method": "r²SCAN", "program": "dft", "energy_above_hull_meV_per_atom": 0, "magnetic_order": "none"}, "notes_on_the_results": {"notes": ["Another cut of this face gives 1.03 J/m², as the mean of its two sides.", "Another cut of this face gives 1.04 J/m², as the mean of its two sides."]}, "run_times": {"this_property": ["The learned potential PET-OMat, first guess at the structure, which DFT may not use (20 atoms): 10 s on 4 vCPUs (AMD EPYC).", "The learned potential PET-OMat, screening and relaxations of candidate slabs, 3 runs (at most 112 atoms): from 68 s (1 face) to 4.5 min (7 faces) on 16 vCPUs (AMD EPYC), summing to 6.9 min.", "r²SCAN relaxation in a fixed cell, 6 runs (cell with vacuum): from 59 s (40 atoms, 25 k-points, 4 steps) to 2.6 min (60 atoms, 16 k-points, 7 steps) on 16 vCPUs (AMD EPYC), summing to 8.8 min.", "r²SCAN single point, 9 runs: from 35 s (20 atoms, 490 k-points) to 2.7 min (20 atoms, 600 k-points) on 16 vCPUs, summing to 12 min.", "Together these used 7.3 vCPU-hours.", "These runs were for 6 cuts of its faces together."]}}